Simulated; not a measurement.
{"formula": "GdPtSb", "space_group": "F-43m", "property": "surface energy and band edges", "of": {"face": "(1 0 0)", "terminations": ["GdSb, with Pt at 1.66 Å beneath it as cut", "Pt, with GdSb at 1.66 Å beneath it as cut"]}, "method": {"name": "r²SCAN on a slab, with HSE06 for the band edges that are marked so", "program": "dft", "known_error": "Magnets with a gap are untested, and on ten faces of other crystals ionisation energies were on average 0.8 eV too low in r²SCAN and 0.4 eV off in HSE06, and up to 1.7 and 1.1 too low."}, "notes": ["Those differ slightly, which adds to the error of any difference between the runs, and can by itself fail a check.", "The slab was started in the crystal's magnetic order, and no other was tried at the face.", "The band edges given are the crystal's own.", "The surface stress is rough: in our test on one face of a metal, it went from 0.8 to 1.9 N/m with the mesh and the thickness.", "The moments are sizes, for each element's outermost atoms, however deep those lie. Each is within a sphere whose radius is about 0.4 of its atom's shortest bond, so a change in that bond at the face changes the value by that alone.", "The cut breaks 9.1 Gd–Pt (2.87 Å), 9.1 Gd–Sb (3.31 Å) and 9.1 Pt–Sb (2.87 Å) bonds per nm², for the two new faces together.", "The slab's two sides differ, so its energy and stress are their means, and any pair of numbers is in the order of the terminations.", "The slab's atoms weren't shaken in DFT, so any distortion that orders the orbitals at the face may have been missed. In our tests with a U on six faces whose ions have a choice of orbitals, shaking lowered two surface energies, by 12 and 23%.", "The slab is bare and stoichiometric. A learned potential (PET-OMat, with Tb for Gd) chose its cut and starting positions, from which r²SCAN relaxed it, with its middle held. A reconstruction may have been missed.", "The remaining notes are on the crystal's structure and ground state.", "The ground state's two gaps alone don't show whether spin–orbit coupling has inverted the bands.", "With spin–orbit coupling a gap in r²SCAN is usually too narrow, unless the bands are inverted, so it needn't be nearer the real one than the gap without.", "r²SCAN can choose the wrong magnetic order, or give one to a crystal that really has none."], "caution": "Some of these results are doubtful; see the notes after them.", "structure": {"cell": {"a": 6.629}, "sites": [["Gd", "4a", 0, 0, 0], ["Pt", "4c", 0.25, 0.25, 0.25], ["Sb", "4b", 0.5, 0.5, 0.5]], "relaxed_in": "r²SCAN", "starting_structure": "a calculated one from the Materials Project", "slab": {"atoms": 36, "thickness_A": 19.9, "surface_cell": {"a": 4.69, "b": 9.37, "gamma": 90.0}}}, "values": {"mean_surface_energy_J_per_m2": 1.2, "ionisation_energy_eV": [3.4, 4.25], "electron_affinity_eV": [3.02, 3.87], "ionisation_energy_hse06_eV": [3.34, 4.3], "electron_affinity_hse06_eV": [2.56, 3.52], "work_function_eV": [3.04, 3.89], "mean_tensile_surface_stress_averaged_over_directions_N_per_m": 0.0, "outer_atoms_move_out_from_slab_middle_A": [{"Gd": -0.03, "Sb": 0.02}, {"Pt": -0.39}], "moment_within_spheres_of_topmost_atoms_μB": [{"Gd": 7.05}, {"Gd": 6.99}], "their_moment_within_spheres_in_the_crystal_μB": [{"Gd": 7.04}, {"Gd": 7.04}]}, "ground_state": {"method": "r²SCAN", "program": "dft", "energy_above_hull_meV_per_atom": 0, "magnetic_order": "antiferromagnetic"}, "notes_on_the_results": {"notes": ["The slab has next to no gap. That may be because its faces have states of their own or charge passes between them, but also because its d or f electrons have filled other orbitals than in the crystal, so all its values are doubtful.", "HSE06 was run on a mesh that is coarse for a slab with no gap, so its band edges are less sure.", "The values leave out spin–orbit coupling, which takes the crystal's gap from 0.38 to 0.20 eV, and can move both band edges. If it inverts the bands, the real face may have states that cross the gap.", "Another cut of this face gives 1.12 J/m².", "The remaining notes are on the crystal's structure and ground state.", "Learned potentials relaxed some other structures of this formula and put them higher, and DFT didn't calculate them, so one may still be lower.", "Without spin–orbit coupling, a narrow gap in r²SCAN of a compound of Sb, Te, Hg or Tl can be too wide as well as too narrow."]}, "run_times": {"this_property": ["The learned potential PET-OMat, first guess at the structure, which DFT may not use (6 atoms): 10 s on 4 vCPUs (AMD EPYC).", "The learned potential PET-OMat, screening and relaxations of candidate slabs, 3 runs (at most 96 atoms): from 29 s (1 face) to 93 s (8 faces) on 16 vCPUs (AMD EPYC), summing to 2.6 min.", "r²SCAN relaxation in a fixed cell, 10 runs (spin-polarised, cell with vacuum): from 18 s (12 atoms, 25 k-points, 4 steps) to 5.7 min (72 atoms, 9 k-points, 5 steps) on 16 vCPUs (AMD EPYC), summing to 18 min.", "r²SCAN relaxation in a fixed cell (72 atoms, 16 k-points, spin-polarised, cell with vacuum, 2 steps): 3.4 min on 32 vCPUs (AMD EPYC).", "r²SCAN single point, 19 runs (spin-polarised): from 18 s (12 atoms, 99 k-points) to 7.3 min (72 atoms, 36 k-points, cell with vacuum) on 16 vCPUs (AMD EPYC), summing to 33 min.", "r²SCAN single point, 4 runs (spin-polarised): from 21 s (6 atoms, 180 k-points) to 59 s (18 atoms, 36 k-points, cell with vacuum) on 4 vCPUs (AMD EPYC), summing to 2.5 min.", "r²SCAN single point with band energies, 3 runs (spin-polarised, cell with vacuum): from 2.2 min (36 atoms, 18 k-points, bands at 18 k-points) to 15 min (72 atoms, 36 k-points, bands at 12 k-points) on 16 vCPUs (AMD EPYC), summing to 23 min.", "r²SCAN single point with band energies, 2 runs (6 atoms, bands at 1 k-point, spin-polarised): 8 s (49 k-points) and 11 s (108 k-points) on 4 vCPUs (AMD EPYC).", "HSE06 single point with band energies (6 atoms, 49 k-points, bands at 2 k-points, spin-polarised): 26 s on 16 vCPUs (AMD EPYC).", "PBEsol+U single point, 2 runs (6 atoms, 25 k-points, spin-polarised): 4 to 5 s each on 4 vCPUs (AMD EPYC).", "PBEsol+U search for the lowest filling of the orbitals (6 atoms, 25 k-points, spin-polarised, light settings): 2 s on 4 vCPUs (AMD EPYC).", "HSE06 single point with band energies (6 atoms, 49 k-points, bands at 2 k-points, spin-polarised): 64 s on 16 vCPUs (AMD EPYC).", "HSE06 single point, 3 runs (spin-polarised, cell with vacuum): from 2.1 min (12 atoms, 25 k-points) to 6.7 min (30 atoms, 9 k-points) on 16 vCPUs (AMD EPYC), summing to 13 min.", "HSE06 single point (48 atoms, 9 k-points, spin-polarised, cell with vacuum): 8.9 min on 32 vCPUs (AMD EPYC).", "Together these used 31 vCPU-hours.", "These runs were for 4 cuts of its faces together."]}}